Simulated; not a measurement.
{"formula": "Cs2NiPu3O12", "space_group": "R-3m", "property": "refractive index and optical absorption", "method": {"name": "r²SCAN by independent particles, moved to HSE06's gap, without excitons, local fields, phonons or spin–orbit coupling", "program": "dft", "known_error": "We have no test on magnets, and in our tests on 54 other crystals with direct gaps over 1.2 eV, it missed the refractive index measured below the gap by 3% on average."}, "notes": ["Spin–orbit coupling, which is left out, splits a partly filled f shell, and may change the gap and this spectrum markedly.", "The onsets share the error of HSE06's gap. We have no test on such magnets, and in our tests on four magnetic dioxides of actinides HSE06 missed the measured gap by 0.3 eV on average.", "Coordinates of k are in the reciprocal axes of the conventional cell.", "The remaining notes are on the crystal's structure and ground state.", "A partly filled 5f shell has several states in r²SCAN, and a calculation can end in one that is up to 0.1 eV per atom above the lowest, with another gap and another ranking of the magnetic orders.", "r²SCAN puts the filled 5f levels of plutonium too high and the empty ones too low, so the real gap may be much wider than r²SCAN's, as it was by 1.5 to 2 eV in our tests of three dioxides.", "With spin–orbit coupling a gap in r²SCAN is usually too narrow, so it needn't be nearer the real one than the gap without.", "r²SCAN can choose the wrong magnetic order, or give one to a crystal that really has none."], "caution": "Some of these results are doubtful; see the notes after them.", "structure": {"cell": {"a": 7.805, "c": 17.255}, "sites": [["Cs", "6c", 0, 0, 0.3744], ["Ni", "3a", 0, 0, 0], ["Pu", "9d", 0.5, 0, 0.5], ["O", "18h", 0.1229, 0.8771, 0.9355], ["O", "18h", 0.1294, 0.8706, 0.1955]], "relaxed_in": "r²SCAN", "starting_structure": "a calculated one from the Alexandria database"}, "values": {"refractive_index_at_long_wavelengths": 2.29, "electronic_permittivity": 5.22, "refractive_index_at_589_nm": 2.58, "refractive_index_at_589_nm_by_polarisation": {"across c": 2.65, "along c": 2.43}, "birefringence_at_long_wavelengths": 0.065, "birefringence_at_589_nm": 0.365, "abbe_number": null, "onset_of_direct_absorption_at_1_per_μm_eV": 2.19, "onset_above_band_gap_eV": 0.04, "onset_of_direct_absorption_at_10_per_μm_eV": 2.34, "direct_absorption_at_589_nm_per_μm": 0, "efficiency_of_an_ideal_solar_cell_0.5_μm_thick_by_direct_absorption_percent": 17.9}, "ground_state": {"method": "r²SCAN", "program": "dft", "energy_above_hull_meV_per_atom": 42, "magnetic_order": "ferromagnetic"}, "notes_on_the_results": {"notes": ["Every transition is moved up by 1.40 eV, which makes the least direct gap 2.18 eV, as in HSE06. The band gap in HSE06 is 2.15 eV, and without phonons nothing is absorbed between the two.", "The transition across r²SCAN's least direct gap, at the zone-boundary point k = (0.5, 0, 0.5), is weak: its Kane energy 2|p|²/m is 0.22 eV, as a mean over polarisations (0.32 across c and 0.01 along c). No transition at that point up to 3.0 eV higher has a mean Kane energy of 1 eV.", "Some polarisation reaches 1 per μm at 2.18 eV, and at 2.78 eV all of them do, a spread of 0.60 eV. By axis, it is first reached at 2.18 eV across c and 2.54 eV along c.", "Up to 9 eV, the mean ε₂, smoothed by 0.1 eV, has peaks of 1.4 at 2.4 eV, 5.5 at 3.9 eV and 4.8 at 6.7 eV.", "The mean index rises by 0.2133 from 656 to 486 nm, for an Abbe number of 7.4, which doesn't count, since the crystal absorbs at or near those wavelengths.", "Sunlight (AM1.5G) offers 11.5 mA/cm² above the band gap of 2.15 eV, of which a film 500 nm thick on a mirror, with no reflection at its front, absorbs 10.6. With only the radiative loss of a perfect absorber with that gap, a film's efficiency would be 17.9%. That is as uncertain as the absorption near the edge.", "The shift exceeds the gap that it corrects, so the strength of the absorption near the edge is uncertain. Where that absorption is strong, the index is uncertain too, even at long wavelengths. In a magnet one shift for all transitions is crude, and those within an ion's own shell, which colour many such crystals, are missing. Its magnetic order, with its orbitals, has less symmetry than the given structure, and so adds to any difference between polarisations. Domains, or warmth, would average that part out. With Pu, spin–orbit coupling could lower the edge by anything from almost nothing to about 1.2 eV, and no value from this spectrum is corrected for that. If p, d or f levels of Pu form a band edge, spin–orbit coupling mixes them, which can brighten a weak or forbidden transition, though not one that parity forbids, and can shrink the spread between polarisations. r²SCAN misplaces the f levels of Pu, so the transitions from or to them are unreliable.", "The order of its spins splits polarisations that the given structure makes alike, so the spread of the onsets is unsure, and the birefringence may owe something to that order.", "The remaining notes are on the crystal's structure and ground state.", "The ground state's moments on plutonium are the spins alone, without the orbital moments that spin–orbit coupling brings. The real moments on plutonium, and their order, may be quite different, or they may vanish.", "A distortion to a lower symmetry strains the crystal by up to 1.1% and shifts atoms by up to 0.07 Å, which is averaged out in the structure that is given."]}, "run_times": {"this_property": ["HSE06 single point with band energies, 2 runs (18 atoms, 3×3×3 k-mesh, bands at 5 k-points, spin-polarised): 5.8 to 9.6 min each on 16 vCPUs (Intel Xeon).", "PBEsol+U single point, 2 runs (18 atoms, 2×2×2 k-mesh, spin-polarised): 23 to 26 s each on 4 vCPUs (Intel Xeon).", "PBEsol+U search for the lowest filling of the orbitals (18 atoms, 2×2×2 k-mesh, spin-polarised, light settings): 91 s on 4 vCPUs (Intel Xeon).", "r²SCAN single point with independent-particle optics, 2 runs (18 atoms, 5×5×5 k-mesh, spin-polarised): 1.9 min (1 k-point for the optics, 66 empty bands) and 13 min (103 empty bands, k·p interpolation between the k-points) on 16 vCPUs (Intel Xeon).", "Together these used 8.1 vCPU-hours."]}}